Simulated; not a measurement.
{"formula": "Cs2SrBr3Cl", "space_group": "Immm", "property": "orbital make-up of the electronic states", "method": {"name": "r²SCAN+rVV10, with Löwdin's projections of the states", "program": "our DFT code", "known_error": "In our tests on 61 crystals, our DFT code and VASP agreed within 0.05 eV on a centre and 1 point on a share nine times in ten, but another choice of orbitals often changes a share by 10 to 60% of itself, and typically moves a centre by 0.1 eV, or by 0.3 for an early metal's d and 0.7 for a metal's p."}, "notes": ["Our DFT code projects the states on free atoms' orbitals, made orthogonal by Löwdin's method, and our own script averages over energy, so counts and shares are approximate.", "A shell's centre is the mean energy of the middle 80% of its filled states, over all its element's atoms, and its marks are the means around their 10% and 90% points. Its count includes its share of the bonds, so a formally empty shell has one too.", "Energies are from the valence-band top, and states are counted down to −17 eV. A shell may have gaps between its marks, so its centre is a mean and needn't be a level. Weight in a distant band can pull a mark far out, and the centre too.", "The shares of the highest filled and the lowest empty state are means over any states that are degenerate with them. Those within 0.3 eV can differ, since a flatter band nearby can outweigh that state.", "The empty d shell of Sr is projected on for the shares, and not for the counts.", "The empty d shell of Cs isn't projected on, so the other atoms' shares take in part of that weight.", "The d shell of Sr is wide enough to take in part of the neighbours' states, so its weight in the filled states can be too high.", "These states are calculated without spin–orbit coupling, which would split Br 4p and Cs 5p.", "The remaining notes are on the crystal's structure and ground state.", "The gap of a halide in r²SCAN+rVV10 is typically 25 to 35% too narrow, by our tests."], "caution": "Some of these results are doubtful; see the notes after them.", "structure": {"cell": {"a": 5.584, "b": 5.844, "c": 18.123}, "sites": [["Cs", "4i", 0, 0, 0.3601], ["Sr", "2a", 0, 0, 0], ["Br", "2d", 0.5, 0, 0.5], ["Br", "4i", 0, 0, 0.1658], ["Cl", "2b", 0, 0.5, 0.5]], "relaxed_in": "r²SCAN+rVV10", "starting_structure": "a calculated one from the Alexandria database"}, "values": {"filled_shells": {"Cs 5p": {"electrons_per_atom": 6.0, "centre_eV": -6.5, "lower_mark_eV": -6.6, "upper_mark_eV": -6.5}, "Br 4p": {"electrons_per_atom": 5.8, "centre_eV": -0.6, "lower_mark_eV": -1.6, "upper_mark_eV": -0.1}, "Cl 3p": {"electrons_per_atom": 5.8, "centre_eV": -1.54, "lower_mark_eV": -2.2, "upper_mark_eV": -0.9}}, "shares_within_0.3_eV_of_the_valence_band_top_percent": {"Br 4p": 94, "Cl 3p": 3, "Sr 4d": 1, "the rest": 2}, "shares_within_0.3_eV_of_the_conduction_band_bottom_percent": {"Br 4p": 1, "Sr 4d": 1, "the rest": 98}, "shares_of_the_highest_filled_state_percent": {"Br 4p": 94, "Cl 3p": 5, "Sr 4d": 1, "the rest": 1}, "shares_of_the_lowest_empty_state_percent": {"Sr 4d": 1, "the rest": 99}}, "ground_state": {"method": "r²SCAN+rVV10", "program": "our DFT code", "energy_above_hull_meV_per_atom": 45, "magnetic_order": "none"}, "notes_on_the_results": {"notes": ["The highest energy at which Cs 5p holds most of the states is −6.45 eV, and the next band begins 3.85 eV above that.", "The rest of the states lies in shells that aren't named, such as most elements' outer s, or in no orbital, as between the atoms. At the conduction-band bottom it is so large that the named shells are a poor description. Most metals' empty p shells aren't projected on, so their neighbours' counts and shares take in part of that weight."]}, "run_times": {"this_property": ["Our DFT code, r²SCAN+rVV10 single point with density of states, 2 runs (7 atoms, 5×5×5 k-mesh, 11×11×11 k-mesh for the density of states): 19 to 26 s each on 16 vCPUs (Intel Xeon).", "Of these, the runs added for the analysis of the shells (methods run: r²SCAN+rVV10) used 5.1 vCPU-minutes.", "Of these, the runs added for the analysis of the band edges (methods run: r²SCAN+rVV10) used 6.9 vCPU-minutes.", "A calculation may also rest on runs that weren't added for it."]}}